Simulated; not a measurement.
{"formula": "Mn3O4", "space_group": "I4_1/amd", "property": "a magnetic insulator's quasiparticle gap, and each spin's band edges", "method": {"name": "spin-polarised G₀W₀, starting from the crystal as relaxed in r²SCAN+U (U = 1.7 eV on Mn)", "program": "VASP 6.6.1; our DFT code", "settings": {"start": "HSE06"}, "as_run": ["G₀W₀ from HSE06, by VASP, on its structure and magnetic order from r²SCAN+U, with the screening's full dependence on frequency and without spin–orbit coupling or phonons. The d orbitals of Mn are filled as in the ground state, but neither HSE06 nor G₀W₀ has a U.", "The shifts are those of like states in PBEsol+U, at the edges' k-points and others near them in energy. They are found in a fixed potential, so any reordering of the d orbitals is left out."], "by_quantity": ["band gap, least direct gap: G₀W₀ from HSE06", "band gap: G₀W₀ from HSE06 with spin–orbit coupling"], "spin_orbit_shift_from": {"band gap": "PBEsol+U"}, "in_general": "One step of many-body perturbation theory corrects each spin's band edges, in the ground state's magnetic order. Multiplets and phonons are left out, as is spin–orbit coupling unless named. Against 15 magnets' measured, mostly optical gaps, G₀W₀ from r²SCAN missed by 0.35 eV on average. From HSE06 it was near for Mn²⁺, and otherwise 0.8–1.8 eV too wide. In one more, nearly gapless in r²SCAN, both were far too narrow. VASP calculates every self-energy. Our own scripts extrapolate its results in mesh and basis, carry the basis's effect from state to state by a fit, interpolate between k-points, and add spin–orbit shifts from r²SCAN+U, or else PBEsol+U.", "caveats": ["In tests on several magnets, a second GW code with other pseudopotentials gave gaps up to 0.6 eV wider or narrower, which the stated numerical error doesn't cover."]}, "notes": ["G₀W₀ from HSE06, by VASP, on its structure and magnetic order from r²SCAN+U, with the screening's full dependence on frequency and without spin–orbit coupling or phonons. The d orbitals of Mn are filled as in the ground state, but neither HSE06 nor G₀W₀ has a U."], "values": {"band_gap_by_G₀W₀_from_HSE06_in_eV": 3.36, "least_direct_gap_within_one_spin_by_G₀W₀_from_HSE06_in_eV": 3.39, "splitting_of_the_conduction_edge_between_the_spins_by_G₀W₀_from_HSE06_in_eV": 0, "splitting_of_the_valence_edge_between_the_spins_by_G₀W₀_from_HSE06_in_eV": 0, "edges_in_opposite_spins_by_G₀W₀_from_HSE06": false, "band_gap_of_the_HSE06_run_from_which_G₀W₀_starts_in_eV": 2.76, "margin_from_the_conduction_edge_up_to_the_lowest_empty_d_level_by_G₀W₀_from_HSE06_in_eV": 0, "band_gap_by_G₀W₀_from_HSE06_with_spin–orbit_coupling_in_eV": 3.36, "splitting_of_the_conduction_edge_between_the_spins_by_G₀W₀_from_HSE06_with_spin–orbit_coupling_in_eV": 0, "margin_from_the_conduction_edge_up_to_the_lowest_empty_d_level_by_G₀W₀_from_HSE06_with_spin–orbit_coupling_in_eV": 0}, "structure": {"origin_choice": 2, "cell": {"a": 5.78, "c": 9.48}, "sites": [["Mn", "4a", 0, 0.75, 0.125], ["Mn", "8d", 0, 0, 0.5], ["O", "16h", 0, 0.0277, 0.258]], "relaxed_in": "r²SCAN+U (U = 1.7 eV on Mn)", "starting_structure": "a measured one from the Crystallography Open Database"}, "notes_on_the_results": {"notes": ["Band gap by G₀W₀: 3.36 eV, indirect, from a point near k = (0.38, 0.38, 0.53) to the zone-boundary point k = (0.5, 0.5, 0). The least direct gap is 3.39 eV, at a point near k = (0.5, 0.5, 0.36). Other k-points, in another valley or along a flat band, lie so near an edge in energy that whether the gap is direct is too close to tell. Here k is in the reciprocal axes of the conventional cell.", "By their charge within the atoms' spheres, at the nearest k-points that were calculated, the states at the top are 49% Mn d and 37% O p, and those at the bottom 60% Mn d and 16% O p. In these runs HSE06's own gap is 2.76 eV. The electrons' permittivity ε∞, in the RPA on HSE06's orbitals, is 4.0 on the finest mesh. The quasiparticles' weights Z are 0.76 at the top and 0.76 at the bottom.", "Convergence: meshes of 4 and 8 k-points, with the screening and the empty bands cut off at 100 eV, put the two edge states 3.50 eV apart. Extrapolating the mesh changes that by −0.01 eV, and extrapolating the basis by −0.13 eV. These steps are numerical, and only their sum is G₀W₀'s gap. The basis's effect was found by G₀W₀ from r²SCAN+U on a coarse mesh, with cutoffs of up to 350 eV, and carried to these states by a fit on their orbitals. The gap's numerical error is about ±0.14 eV, mostly from the basis.", "With spin–orbit coupling and the spins along c, the gap is 3.36 eV. The shifts are those of like states in PBEsol+U, at the edges' k-points and others near them in energy. They are found in a fixed potential, so any reordering of the d orbitals is left out. Self-consistent r²SCAN+U was tried first, but didn't finish, or didn't reach this state or find its like levels."], "on_the_method": {"caveats": ["The gap's numerical error is about ±0.14 eV, mostly from the basis."], "uncertainty_of_the_calculation": {"band gap": "0.14 eV"}}}, "run_times": {"this_calculation": ["Our DFT code, r²SCAN+U single point with band energies (14 atoms, 245 k-points, bands at 1 k-point, spin-polarised): 30 s on 16 vCPUs (AMD EPYC)."]}}